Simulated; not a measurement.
{"formula": "CaTe", "space_group": "Fm-3m", "property": "Seebeck coefficient against doping and temperature", "of": {"carriers": "electrons"}, "method": {"name": "Boltzmann equation at a constant relaxation time, on r²SCAN's bands with spin–orbit coupling and without rVV10", "program": "The DFT code and BoltzTraP2 26.3.1"}, "notes": ["BoltzTraP2 interpolated the bands from 106 k-points that symmetry leaves distinct, and misses further points near the edges by about 1 meV.", "Each mass is that of one parabolic band with as many electrons and the same conductivity or Seebeck coefficient.", "While one sign of carrier conducts, the coefficient depends on how the relaxation time changes with energy, and not on its length. The second set of values has scattering in proportion to the density of states, which in doped crystals missed measurements by more, nearly always falling short, and sometimes had the wrong sign.", "The highest power factor is sought among the dopings of 10¹⁷ to 10²¹ per cm³ that give the coefficient the carriers' own sign, and leave the Fermi level within 0.5 eV of the gap.", "Doping only moves the Fermi level in the static crystal's bands, which is crude at 10²¹ per cm³. Phonon drag and polarons are left out, and whether the crystal can be so doped or so heated isn't calculated.", "The remaining notes are on the crystal's structure and ground state.", "The gap in r²SCAN+rVV10 is typically 20 to 30% too narrow, by our tests.", "With spin–orbit coupling a gap in r²SCAN+rVV10 is usually too narrow, so it needn't be nearer the real one than the gap without."], "caution": "Some of these results are doubtful; see the notes after them.", "structure": {"cell": {"a": 6.347}, "sites": [["Ca", "4a", 0, 0, 0], ["Te", "4b", 0.5, 0.5, 0.5]], "relaxed_in": "r²SCAN+rVV10", "starting_structure": "a measured one from the Crystallography Open Database"}, "values": {"net_doping_per_cm3": [1e+18, 1e+19, 1e+20, 1e+21], "seebeck_coefficient_microvolt_per_K": {"300 K": [-487, -291, -118, -30], "600 K": [-577, -380, -192, -59], "900 K": [-631, -433, -241, -86]}, "seebeck_coefficient_with_scattering_by_density_of_states_microvolt_per_K": {"300 K": [-437, -244, -84, -16], "600 K": [-528, -331, -148, -33], "900 K": [-580, -383, -193, -51]}, "conductivity_over_relaxation_time_1e18_per_ohm_m_s": {"300 K": [0.077, 0.76, 7.5, 65], "600 K": [0.074, 0.74, 7.2, 65], "900 K": [0.071, 0.71, 7.0, 64]}, "undoped_seebeck_coefficient_microvolt_per_K": {"900 K": -211}, "undoped_seebeck_coefficient_with_scattering_by_density_of_states_microvolt_per_K": {"900 K": -3}, "undoped_conductivity_over_relaxation_time_1e18_per_ohm_m_s": {"900 K": 0.00033}, "undoped_carriers_of_each_sign_per_cm3": {"900 K": 2800000000000000.0}, "fermi_level_above_the_conduction_band_bottom_eV": {"300 K": [-0.08, -0.02, 0.07, 0.35], "600 K": [-0.22, -0.1, 0.05, 0.35], "900 K": [-0.38, -0.2, 0.0, 0.33]}, "conductivity_mass_in_electron_masses": {"300 K": [0.37, 0.37, 0.38, 0.43], "600 K": [0.38, 0.38, 0.39, 0.44], "900 K": [0.4, 0.4, 0.4, 0.44]}, "seebeck_mass_in_electron_masses": {"300 K": [0.95, 0.95, 0.95, 1.0], "600 K": [0.96, 0.96, 0.96, 1.0], "900 K": [0.97, 0.97, 0.97, 1.0]}, "highest_power_factor_over_relaxation_time_1e10_W_per_m_K2_s": {"300 K": 11, "600 K": 29, "900 K": 52}, "doping_at_that_power_factor_per_cm3": {"300 K": 8e+19, "600 K": 2e+20, "900 K": 4e+20}, "seebeck_coefficient_at_that_power_factor_microvolt_per_K": {"300 K": -133, "600 K": -135, "900 K": -136}, "gap_of_these_bands_eV": 1.64}, "ground_state": {"method": "r²SCAN+rVV10", "program": "dft", "energy_above_hull_meV_per_atom": 0, "magnetic_order": "none"}, "notes_on_the_results": {"notes": ["The bands have a gap of 1.64 eV, against a gap of 1.91 eV without spin–orbit coupling.", "Within 0.3 eV of their bottom, the conduction bands have minima at X (3 valleys). Valleys with a barrier of under 15 meV between them count as one.", "The undoped values hang on the gap, and the coefficient above all on the assumption that electrons and holes have the same relaxation time. At 900 K they hold only for a perfect crystal, since a real one's defects can outnumber so few carriers. At 900 K the coefficient can be tens of μV/K off, since the sums count no state over 18 kT from the Fermi level. At 300 and 600 K the gap is too wide for the sums to give them.", "The remaining notes are on the crystal's structure and ground state.", "Learned potentials relaxed some other structures of this formula and put them higher, and DFT didn't calculate them, so one may still be lower."], "on_the_method": {"known_error": "In our only tests with gaps over 1 eV in r²SCAN, on three oxides and TiCoSb, whose gaps reach 2.2 eV, it fell short of all 14 measured coefficients, typically by a third."}}, "run_times": {"this_property": ["r²SCAN single point, 2 runs (2 atoms): 4 s (5×5×5 k-mesh) and 4 s (9×9×9 k-mesh) on 4 vCPUs (AMD EPYC).", "r²SCAN single point with band energies, 4 runs (2 atoms, 5×5×5 k-mesh): from 3 s (bands at 13 k-points) to 6 s (bands at 48 k-points) on 4 vCPUs (AMD EPYC), summing to 15 s.", "r²SCAN+SOC single point with band energies, 3 runs (2 atoms, 5×5×5 k-mesh): from 6 s (bands at 35 k-points) to 10 s (bands at 71 k-points) on 4 vCPUs (AMD EPYC), summing to 23 s.", "BoltzTraP2, band interpolation and Boltzmann transport (2 atoms, 4 bands, 106 irreducible k-points): 6 s on 4 vCPUs (AMD EPYC).", "BoltzTraP2, band interpolation and search for valleys (2 atoms, 4 bands, 106 irreducible k-points): 4 s on 4 vCPUs (AMD EPYC).", "Together these used 3.7 vCPU-minutes."]}}